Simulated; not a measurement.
{"formula": "C22H34MnN6O12", "space_group": "P-1", "property": "refractive index and optical absorption", "method": {"name": "r²SCAN+rVV10 by independent particles, moved to HSE06's gap, without excitons, local fields, phonons or spin–orbit coupling", "program": "dft", "known_error": "We have no test on magnets, and in our tests on 54 other crystals with direct gaps over 1.2 eV, it missed the refractive index measured below the gap by 3% on average."}, "notes": ["The onsets share the error of HSE06's gap. In our tests on eight chalcogenides of divalent manganese, HSE06 missed the measured gap by 0.3 eV on average, and was about 1 eV too narrow in the one oxide.", "Coordinates of k are in the reciprocal axes of the conventional cell.", "The remaining notes are on the crystal's structure and ground state.", "Without a U, the gap in r²SCAN+rVV10 of a compound with moments on an open d shell can be several times too narrow.", "r²SCAN+rVV10 can choose the wrong magnetic order, or give one to a crystal that really has none."], "caution": "Some of these results are doubtful; see the notes after them.", "structure": {"cell": {"a": 6.996, "b": 8.745, "c": 11.54, "alpha": 96.37, "beta": 99.88, "gamma": 109.28}, "sites": [["N", "2i", 0.0788, 0.2668, 0.0516], ["N", "2i", 0.1215, 0.5047, 0.1592], ["N", "2i", 0.4707, 0.7024, 0.4511], ["H", "2i", 0.0503, 0.3545, 0.7897], ["H", "2i", 0.0425, 0.5353, 0.6403], ["H", "2i", 0.1101, 0.7173, 0.8226], ["H", "2i", 0.0643, 0.6745, 0.4243], ["H", "2i", 0.1886, 0.1838, 0.3786], ["H", "2i", 0.2224, 0.7417, 0.2516], ["H", "2i", 0.2694, 0.5102, 0.5101], ["H", "2i", 0.3108, 0.3625, 0.9518], ["H", "2i", 0.3189, 0.4616, 0.3678], ["H", "2i", 0.2916, 0.0094, 0.271], ["H", "2i", 0.3625, 0.6614, 0.0886], ["H", "2i", 0.3709, 0.0577, 0.9583], ["H", "2i", 0.4256, 0.5859, 0.7611], ["H", "2i", 0.4255, 0.1544, 0.0901], ["H", "2i", 0.464, 0.7642, 0.7326], ["H", "2i", 0.4889, 1.0046, 0.7235], ["H", "2i", 0.4873, 0.7943, 0.5187], ["Mn", "1a", 0, 0, 0], ["C", "2i", 0.0157, 0.3406, 0.1358], ["C", "2i", 0.0764, 0.0261, 0.6242], ["C", "2i", 0.0904, 0.578, 0.3673], ["C", "2i", 0.1073, 0.1018, 0.4323], ["C", "2i", 0.0938, 0.6268, 0.2451], ["C", "2i", 0.1449, 0.0442, 0.7571], ["C", "2i", 0.1863, 0.1288, 0.5549], ["C", "2i", 0.2311, 0.3892, 0.0193], ["C", "2i", 0.2586, 0.5376, 0.0851], ["C", "2i", 0.2879, 0.5536, 0.426], ["C", "2i", 0.3756, 0.2771, 0.6081], ["O", "2i", -0.0019, 0.9713, 0.1861], ["O", "2i", 0.331, 0.0673, 0.8018], ["O", "2i", 0.3356, 0.0505, 0.0368], ["O", "2i", 0.3791, 0.3758, 0.6945], ["O", "2i", 0.4103, 0.6904, 0.7867], ["O", "2i", 0.432, 0.0469, 0.3203]], "relaxed_in": "r²SCAN+rVV10", "starting_structure": "a measured one from the Crystallography Open Database"}, "values": {"refractive_index_at_long_wavelengths": 1.66, "electronic_permittivity": 2.76, "refractive_index_at_589_nm": 1.69, "refractive_index_at_589_nm_by_polarisation": {"at 34° from b": 1.57, "at 56° from b": 1.72, "at 21° from c": 1.79}, "birefringence_at_long_wavelengths": 0.184, "birefringence_at_589_nm": 0.218, "abbe_number": null, "onset_of_direct_absorption_at_1_per_μm_eV": 2.73, "onset_above_band_gap_eV": 0.03, "onset_of_direct_absorption_at_10_per_μm_eV": 5.23, "direct_absorption_at_589_nm_per_μm": 0, "efficiency_of_an_ideal_solar_cell_0.5_μm_thick_by_direct_absorption_percent": 4.6}, "ground_state": {"method": "r²SCAN+rVV10", "program": "dft", "energy_above_hull_meV_per_atom": 138, "magnetic_order": "ferromagnetic", "kind_of_order_is_decided_in_this_method": false}, "notes_on_the_results": {"notes": ["Every transition is moved up by 1.57 eV, which makes the least direct gap 2.72 eV, as in HSE06. That is also its band gap, to within 0.02 eV.", "The transition across r²SCAN+rVV10's least direct gap, at the zone-boundary point k = (0.5, 0, 0), is weak: its Kane energy 2|p|²/m is 0.04 eV, as a mean over polarisations. The first transition at that point whose mean Kane energy is 1 eV or more lies 2.88 eV higher.", "Some polarisation reaches 1 per μm at 2.72 eV, and each has done so by 5.52 eV. But they don't all reach it at once until 5.73 eV.", "Up to 10 eV, the mean ε₂, smoothed by 0.1 eV, has 5 peaks, of which the lowest in energy and the most prominent are 0.38 at 3.2 eV, 1.5 at 5.7 eV, 2.2 at 6.9 eV and 2.1 at 8.0 eV.", "The mean index rises by 0.0418 from 656 to 486 nm, for an Abbe number of 16.6, which doesn't count, since the crystal absorbs at or near those wavelengths.", "Sunlight (AM1.5G) offers 4.0 mA/cm² above the band gap of 2.70 eV, of which a film 500 nm thick on a mirror, with no reflection at its front, absorbs 2.1. With only the radiative loss of a perfect absorber with that gap, a film's efficiency would be 4.6%. That is as uncertain as the absorption near the edge.", "The shift exceeds the gap that it corrects, so the strength of the absorption near the edge is uncertain. Where that absorption is strong, the index is uncertain too, even at long wavelengths. In a magnet one shift for all transitions is crude, and those within an ion's own shell, which colour many such crystals, are missing. Local fields would lower the index and the absorption most for light polarised perpendicular to its layers. In our tests on four layered semiconductors, that index less the one within the layers was 0.2 to 0.6 too high, so a large birefringence may be half the real one, and a small one many times too small or of the wrong sign.", "The remaining notes are on the crystal's structure and ground state.", "Its volume ends 7% smaller than in the measured structure from which it began. The calculation leaves out thermal and zero-point expansion.", "The magnetic order is undecided, since the lowest states are too close to rank with confidence.", "The gap depends on the order: in r²SCAN+rVV10 and on the same k-points, another state, with opposed spins and no net moment, has a gap that is 0.06 eV wider."]}, "run_times": {"this_property": ["HSE06 single point with band energies (75 atoms, 18 k-points, bands at 6 k-points, spin-polarised): 57 s on 32 vCPUs (AMD EPYC).", "r²SCAN+rVV10 single point with independent-particle optics (75 atoms, 72 k-points, 294 bands, k·p interpolation between the k-points, spin-polarised): 3.3 min on 16 vCPUs (AMD EPYC).", "r²SCAN+rVV10 single point with independent-particle optics (75 atoms, 72 k-points, 1 k-point for the optics, 93 empty bands, spin-polarised): 2.6 min on 16 vCPUs (AMD EPYC).", "Together these used 2.1 vCPU-hours."]}}